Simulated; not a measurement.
{"formula": "Ba3CaSi2", "space_group": "Ibam", "property": "point defect", "of": {"defect": "Ca on Ba's site", "site": ["Ba", "4a", 0, 0, 0.25]}, "method": {"name": "r²SCAN supercell at one k-point, searched from several starting structures in PBEsol, corrected for its size, and set against HSE06's band edges", "program": "VASP 6.6.1, with our DFT code for the band edges and the permittivity, and pydefect 0.10.1 for the correction"}, "notes": ["An electron that might trap itself beside it wasn't sought. Only the nearest neighbours are listed, so longer bonds may be left out."], "caution": "Some of these results are doubtful; see the notes after them.", "structure": {"cell": {"a": 7.693, "b": 16.066, "c": 7.276}, "sites": [["Ba", "4a", 0, 0, 0.25], ["Ba", "8j", 0.204, 0.313, 0], ["Ca", "4b", 0.5, 0, 0.25], ["Si", "8j", 0.2225, 0.6131, 0]], "relaxed_in": "r²SCAN", "starting_structure": "a calculated one from the Alexandria database"}, "values": {"host_band_gap_eV": 0.34, "stable_charges": [0], "transition_levels": [], "formation_energy_with_fermi_level_at_valence_band_top_eV": {"0": -0.06}, "formation_energy_with_fermi_level_in_mid_gap_eV": -0.06, "growth_for_these_energies": {"favours_the_defect": "most", "chemical_potentials_from_elements_at_0_K_eV": {"Ca": -0.26, "Ba": 0.0}, "in_equilibrium_with": ["the phases into which the crystal would decompose, in its place", "solid Ba₂Si from the Materials Project", "solid BaCaSi from the Materials Project"]}}, "ground_state": {"method": "r²SCAN", "program": "our DFT code", "energy_above_hull_meV_per_atom": 44, "magnetic_order": "none"}, "notes_on_the_results": {"notes": ["Charges from +2 to −2 were calculated, in a supercell of 48 atoms whose images lie 10.6 Å apart. There, at one mean-value k-point, away from Γ, VASP relaxed 14 defect structures with PBEsol, and then, with r²SCAN, the best at each charge that the defect held. A relaxation stops, often at its first step in the second functional, once it is predicted to gain under 4 meV more in the first or 8 meV in the second, and that gain is counted. One that runs out of steps may have up to 50 meV left. The size correction (after Kumagai and Oba) uses a static permittivity of 21 to 63 by axis, from our DFT code's perturbation theory with r²SCAN. That functional gives this crystal a direct gap of only 0.15 eV, so the permittivity is a rough one, from a coarse k-mesh that avoids the points of high symmetry. Of two sites it is on the one that is lowest at a charge of 0, by 0.56 eV in PBEsol. Its other charges were started only there, and on another site its levels may differ.", "Aligned by the mean electrostatic potential, HSE06's valence-band top lies 0.18 eV below r²SCAN's, and its conduction-band bottom 0.03 eV above r²SCAN's, whose gap is 0.13 eV with the supercell's settings. Unless it is said below, a deep level stays put while those edges move, so its depth changes by that edge's shift.", "The defect is neutral at every Fermi level, with no level in the gap.", "At a charge of 0, it has 4 Si at 3.19 Å, 2 Ba at 3.67 Å and 2 Ca at 3.78 Å, where Ba had 4 Si at 3.34 Å, 2 Ba at 3.64 Å and 2 Ca at 3.85 Å.", "These energies put the crystal 44 meV per atom above its competing phases of other formulas, so it is taken as level with them, which narrows the chemical potentials' range or fixes them.", "With the Fermi level at the valence-band top, the formation energy is 1.69 eV at a charge of −2. By these runs that charge is never stable, and in a larger cell the defect may not keep it.", "When neutral it costs about nothing, so it mixes freely with the host.", "The remaining notes are on the crystal's structure and ground state.", "In r²SCAN, a gap as narrow as this crystal's is often half the real one, or less."], "on_the_method": {"known_error": "This sort of defect wasn't checked systematically, but donors' levels deeper than 0.1 eV were 0.4 eV from measured ones on average, and anion vacancies' 0.6 eV; formation energies were 0.5 eV off for Schottky and Frenkel pairs, nearly all in halides, and a like calculation of neutral oxygen vacancies was 0.8 eV off."}}, "run_times": {"this_property": ["Our DFT code, r²SCAN single point, 2 runs (12 atoms): 5 s (24 k-points) and 9 s (96 k-points) on 4 vCPUs (AMD EPYC).", "Our DFT code, HSE06 single point with band energies, 3 runs (12 atoms, 32 k-points): from 2.4 min to 3.3 min (both of those: bands at 4 k-points) on 16 vCPUs, summing to 8.3 min.", "Our DFT code, r²SCAN single point with band energies (12 atoms, 48 k-points, bands at 4 k-points): 17 s on 4 vCPUs (Intel Xeon).", "Our DFT code, r²SCAN DFPT permittivity and Born charges with their ground state (12 atoms, 16 k-points): 2.3 min on 16 vCPUs (AMD EPYC).", "Our DFT code, r²SCAN DFPT Γ-point phonons with their ground state (12 atoms, 16 k-points): 9.3 min on 16 vCPUs (Intel Xeon).", "pydefect, finite-size charge corrections, 14 runs: 2 to 4 s each on 4 vCPUs (AMD EPYC), summing to 34 s.", "Its runs, timed or not, include those on the perfect crystal, and any on an element, but not those behind its hull of competing phases."]}}